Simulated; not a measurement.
{"formula": "Ag2CdGeSe4", "space_group": "I-42m", "property": "Seebeck coefficient against doping and temperature", "of": {"carriers": "holes"}, "method": {"name": "Boltzmann equation at a constant relaxation time, on r²SCAN's bands with spin–orbit coupling and without rVV10", "program": "The DFT code and BoltzTraP2 26.3.1", "known_error": "In our tests on 18 doped crystals with gaps under 1 eV in r²SCAN, it missed 76 measured coefficients by 24 μV/K in the median, and nine in ten by under 100."}, "notes": ["BoltzTraP2 interpolated the bands from 138 k-points that symmetry leaves distinct, and misses further points near the edges by about 1 meV.", "The undoped values hang on the gap, and the coefficient above all on the assumption that electrons and holes have the same relaxation time. At 300 K they hold only for a perfect crystal, since a real one's defects can outnumber so few carriers.", "Each mass is that of one parabolic band with as many holes and the same conductivity or Seebeck coefficient. Those are of the holes alone, and count the undoped crystal's own among them.", "The values without an axis are for grains of all orientations side by side.", "While one sign of carrier conducts, the coefficient depends on how the relaxation time changes with energy, and not on its length. The second set of values has scattering in proportion to the density of states, which in doped crystals missed measurements by more, nearly always falling short, and sometimes had the wrong sign.", "Doping only moves the Fermi level in the static crystal's bands, which is crude at 10²¹ per cm³. Phonon drag and polarons are left out, and whether the crystal can be so doped or so heated isn't calculated.", "The remaining notes are on the crystal's structure and ground state.", "r²SCAN+rVV10 puts Cu's and Ag's filled d levels too high, so such a compound's gap is typically 0.6 to 1.1 eV too narrow, and can close."], "caution": "Some of these results are doubtful; see the notes after them.", "structure": {"cell": {"a": 5.856, "c": 12.126}, "sites": [["Ag", "4d", 0, 0.5, 0.25], ["Cd", "2a", 0, 0, 0], ["Ge", "2b", 0, 0, 0.5], ["Se", "8i", 0.2286, 0.2286, 0.3812]], "relaxed_in": "r²SCAN+rVV10", "starting_structure": "a calculated one, made by putting other elements into a structure from the Materials Project or the Crystallography Open Database and relaxing it with the learned potential PET-OMat"}, "values": {"net_doping_per_cm3": [1e+18, 1e+19, 1e+20, 1e+21], "seebeck_coefficient_microvolt_per_K": {"300 K": [481, 305, 162, 75], "600 K": [-85, 394, 273, 128], "900 K": [-114, 51, 321, 164]}, "seebeck_coefficient_with_scattering_by_density_of_states_microvolt_per_K": {"300 K": [247, 122, 65, 13], "600 K": [-234, -244, 91, 40], "900 K": [-130, -180, -165, 54]}, "seebeck_coefficient_by_axis_microvolt_per_K": {"a": {"300 K": [469, 298, 167, 79], "600 K": [-89, 398, 281, 132], "900 K": [-110, 57, 327, 167]}, "c": {"300 K": [508, 320, 151, 64], "600 K": [-75, 385, 254, 117], "900 K": [-124, 38, 306, 157]}}, "conductivity_over_relaxation_time_1e18_per_ohm_m_s": {"300 K": [0.039, 0.36, 3.3, 27], "600 K": [0.18, 0.33, 2.9, 25], "900 K": [1.0, 0.74, 2.6, 22]}, "conductivity_over_relaxation_time_by_axis_1e18_per_ohm_m_s": {"a": {"300 K": [0.041, 0.37, 3.2, 31], "600 K": [0.2, 0.34, 3.1, 28], "900 K": [1.1, 0.8, 2.8, 25]}, "c": {"300 K": [0.035, 0.34, 3.3, 21], "600 K": [0.15, 0.3, 2.6, 19], "900 K": [0.86, 0.63, 2.1, 17]}}, "undoped_seebeck_coefficient_microvolt_per_K": {"300 K": -366, "600 K": -181, "900 K": -124}, "undoped_seebeck_coefficient_with_scattering_by_density_of_states_microvolt_per_K": {"300 K": -421, "600 K": -195, "900 K": -124}, "undoped_seebeck_coefficient_by_axis_microvolt_per_K": {"a": {"300 K": -372, "600 K": -182, "900 K": -120}, "c": {"300 K": -349, "600 K": -180, "900 K": -135}}, "undoped_conductivity_over_relaxation_time_1e18_per_ohm_m_s": {"300 K": 0.0066, "600 K": 0.26, "900 K": 1.1}, "undoped_conductivity_over_relaxation_time_by_axis_1e18_per_ohm_m_s": {"a": {"300 K": 0.0074, "600 K": 0.28, "900 K": 1.1}, "c": {"300 K": 0.0052, "600 K": 0.21, "900 K": 0.91}}, "undoped_carriers_of_each_sign_per_cm3": {"300 K": 1.6e+16, "600 K": 8.2e+17, "900 K": 4.4e+18}, "fermi_level_below_the_valence_band_top_eV": {"300 K": [-0.06, 0.0, 0.08, 0.23], "600 K": [-0.2, -0.1, 0.03, 0.2], "900 K": [-0.29, -0.22, -0.05, 0.17]}, "conductivity_mass_in_electron_masses": {"300 K": [0.73, 0.78, 0.86, 1.0], "600 K": [0.92, 0.93, 0.96, 1.1], "900 K": [1.1, 1.1, 1.1, 1.3]}, "seebeck_mass_in_electron_masses": {"300 K": [0.93, 1.1, 1.5, 2.6], "600 K": [1.7, 1.8, 1.9, 2.5], "900 K": [2.1, 2.1, 2.1, 2.3]}, "highest_power_factor_over_relaxation_time_1e10_W_per_m_K2_s": {"300 K": 16, "600 K": 41, "900 K": 60}, "doping_at_that_power_factor_per_cm3": {"300 K": 9e+20, "600 K": 1e+21, "900 K": 1e+21}, "seebeck_coefficient_at_that_power_factor_microvolt_per_K": {"300 K": 78, "600 K": 130, "900 K": 164}, "with_a_coefficient_of_at_least_100_microvolt_per_K": {"highest_power_factor_over_relaxation_time_1e10_W_per_m_K2_s": {"300 K": 13}, "doping_at_that_power_factor_per_cm3": {"300 K": 4e+20}, "seebeck_coefficient_at_that_power_factor_microvolt_per_K": {"300 K": 100}}, "gap_of_these_bands_eV": 0.25}, "ground_state": {"method": "r²SCAN+rVV10", "program": "dft", "energy_above_hull_meV_per_atom": 21, "magnetic_order": "none"}, "notes_on_the_results": {"notes": ["The undoped crystal's own electrons and holes change the coefficient by 10 μV/K or more up to 10¹⁹ per cm³ at 600 K and up to 10²⁰ at 900 K, and the second set's often at heavier doping and lower temperature too. Those values, of which some even have their sign reversed, hang on the gap, and on giving electrons and holes the same relaxation time. r²SCAN usually makes a gap too narrow. HSE06 gives these bands a gap of 0.81 eV.", "The bands have a gap of 0.25 eV, against a gap of 0.32 eV without spin–orbit coupling.", "Within 0.3 eV of their top, the valence bands have maxima at Γ (one valley), at Γ (one valley, 0.09 eV lower) and at the zone-boundary point k = (0.5, 0.5, 0) (one valley, 0.18 eV lower). Here k is in the reciprocal axes of the conventional cell. Valleys with a barrier of under 15 meV between them count as one.", "The highest power factor is sought among the dopings of 10¹⁷ to 10²¹ per cm³ that give the coefficient the carriers' own sign, and leave the Fermi level within 0.5 eV of the gap. At 900 K it is still rising at one of those limits. At 300 K its coefficient is under 100 μV/K in size, so the carriers' own conduction of heat would leave a poor thermoelectric."]}, "run_times": {"this_property": ["r²SCAN single point, 2 runs (8 atoms): 10 s (75 k-points) and 18 s (200 k-points) on 4 vCPUs (AMD EPYC).", "r²SCAN single point with band energies, 2 runs (8 atoms, 147 k-points): 12 s (bands at 3 k-points) and 26 s (bands at 70 k-points) on 4 vCPUs (AMD EPYC).", "r²SCAN+SOC single point with band energies, 4 runs (8 atoms, 5×5×5 k-mesh): from 10 s (bands at 12 k-points) to 48 s (bands at 84 k-points) on 16 vCPUs (AMD EPYC), summing to 1.7 min.", "BoltzTraP2, band interpolation and Boltzmann transport (8 atoms, 8 bands, 138 irreducible k-points): 6 s on 4 vCPUs (AMD EPYC).", "BoltzTraP2, band interpolation and search for valleys (8 atoms, 8 bands, 138 irreducible k-points): 6 s on 4 vCPUs (AMD EPYC).", "Together these used 32 vCPU-minutes."]}}